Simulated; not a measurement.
{"material": "C2/m CuAl(11-2) on I4₁md NbAs(001)", "family": "joints between two conductors", "design": {"substrate": "NbAs", "film": "CuAl", "fit": 1}, "method": "One abrupt interface between two stoichiometric slabs in vacuum, at 0 K, with the film strained to the substrate. Indices are on the axes of each space group's standard setting. Each crystal was relaxed beforehand in r²SCAN+rVV10 in VASP. The learned potential PET-MAD ranked its faces and endings, and with D3 chose the arrangement, and but for magnetic metals and some other magnets set the film's thinning and inner displacements and each slab's far face, which DFT holds as they are. On earlier builds of our DFT code (PAW, 480 eV, dipole correction), r²SCAN+rVV10 first relaxed up to 6 Å on each side of the interface, and the same atoms of each slab alone, for up to three pairs of endings. The reported pair is the one that then had the highest work of separation less the cost of its two cuts, which is the potential's less what the bare slabs gain in DFT. The (001) of NbAs is cut with its metal outermost. Wherever its bare slab's outer plane isn't yet wholly of As, the method starts that slab again with its outer bilayer slid and turned over, so that each Nb lies over an atom of As in the next bilayer, and each As over one of Nb. The film is then joined to the substrate again. PET-MAD, with D3, tries 48 placings of the two relaxed slabs as rigid bodies, and r²SCAN+rVV10 relaxes the best. That cell ends 0.20 J/m² above the first, so the first is reported. In the reported joined cell, NbAs's outer plane is still wholly of Nb. The other bare slab is the search's own, and may not be its lowest.", "check_against_measurements": {"summary": "The works were compared with published values for 30 pairs. The 6 pairs of solid elements, whose values rest on estimated surface energies, were 0.27 J/m² off (root mean square), but the 24 of a metal on a carbide, nitride or boride, mostly measured as liquid drops and then raised by 28% (the median by which the solid metals' calculated surface energies exceed their liquids' measured surface tensions), were 1.3 J/m² too high on average, and their differences hardly beat predicting none (1.15 against 1.26 J/m²). The work functions of 41 faces, nearly all of elements, were 0.31 eV off, and 0.11 eV too low on average. Works between other compounds, and the distance, are unchecked. About a fifth of the library was added after this comparison: most of its magnets, ordered alloys and semimetals, every crystal of over 24 atoms, and those with Pr, Nd or a noble gas.", "properties": {"work of separation": {"bar": "missed, with an error in a change of 1.18 J/m², against a bar of 0.45 and 1.44 for predicting no change", "least_change_taken_as_resolved": "1.45 J/m²"}, "contact potential": {"bar": "missed, with an error in a change of 0.41 eV, against a bar of 0.30 and 0.82 for predicting no change", "least_change_taken_as_resolved": "0.45 eV"}}}, "warnings": ["Nothing tests how far the two crystals would react in time, or whether this interface could be grown. Other faces, endings or oxygen contents can give very different values."], "caution": "Some of these results are doubtful; see the notes after them.", "substrate": {"formula": "NbAs", "space_group": "I4_1md", "lattice_lengths_A": [3.454, 3.454, 11.718], "face": "(001)", "cells_in_the_ending": 1, "outer_planes_before_relaxing": "Nb, As at 1.0 Å, Nb at 2.9 Å", "on_the_relaxed_bare_face": "each element's outermost atom lies at a depth of 0.0 Å for As and 1.0 Å for Nb", "bare_work_function_eV": 4.47}, "film": {"formula": "CuAl", "space_group": "C2/m", "lattice_lengths_A": [11.932, 4.062, 6.834], "face": "(11-2)", "cells_in_the_ending": 1, "outer_planes_before_relaxing": "Cu, CuAl at 0.6 Å, CuAl₂ at 1.1 Å, CuAl at 1.5 Å", "on_the_relaxed_bare_face": "each element's outermost atom lies at a depth of 0.0 Å for Cu and 0.6 Å for Al", "note": "The lattice lengths are the unstrained crystal's, and the bare levels the strained film's.", "bare_work_function_eV": 4.34}, "fit": "2 cells of CuAl(11-2) on 9 of NbAs(001), with [111] along [010], in 107.3 Å² and 172 atoms; the film is strained by +2.9% and −3.0% in the plane and +0.3% along its normal", "values": {"work_of_separation_J_per_m2": 1.63, "shortest_distance_across_A": 2.46, "contact_potential_eV": -0.12}, "standard_errors": {"work_of_separation_J_per_m2": 0.05, "shortest_distance_across_A": 0.06, "contact_potential_eV": 0.06}, "definitions": {"work_of_separation_J_per_m2": "The energy to part the interface into two relaxed slabs, with the film still strained.", "shortest_distance_across_A": "The shortest distance between an atom of the substrate and one of the film.", "contact_potential_eV": "The film's work function less the substrate's, on the bare faces that join.", "standard_errors": "Rough allowances for tied endings, a field in a slab, charge in r²SCAN's bands or a semimetal's gap on the k-mesh. They aren't statistical, and leave out the method's own error."}, "search": ["the learned potential PET-MAD, with D3's dispersion, relaxed 30 placings of 3 pairs of endings, and has a work of separation of 3.77 J/m² for this one, against its own bare slabs", "NbAs ends, before relaxing and in one cell of its face, in Nb, As at 1.0 Å, Nb at 2.9 Å", "CuAl ends, before relaxing and in one cell of its face, in Cu, CuAl at 0.6 Å, CuAl₂ at 1.1 Å, CuAl at 1.5 Å"], "other_endings": ["ranked 0.02 J/m² behind, before the first pair was started again, was the pair with CuAl ending in CuAl, CuAl₂ at 0.6 Å, CuAl at 0.9 Å, CuAl at 1.4 Å", "ranked 0.03 J/m² behind, before the first pair was started again, was the pair with CuAl ending in Cu, Cu at 0.6 Å, CuAl at 1.1 Å, CuAl₂ at 1.7 Å", "only the first pair of endings was started again, so the others' values aren't given", "another pair of endings tied with the first, in that ranking or in the potential's alone"], "bonding": "shortest distance across 2.46 Å (Cu–As, the film's atom first); contacts within 1.17 times their covalent radii and 0.7 Å of both atoms' shortest: Cu–As 1.9 per nm² at 2.46–2.52 Å, Cu–Nb 14.0 per nm² at 2.48–3.21 Å, Al–Nb 17.7 per nm² at 2.68–3.25 Å, Al–As 0.9 per nm² at 2.74 Å", "structure": {"cell_A": [[-10.361, 0.0, 0.0], [-3.454, -10.361, 0.0], [0.0, 0.0, 35.84]], "symbols": "As Nb As Nb As Nb As Nb As Nb As Nb As Nb As Nb As Nb As Nb As Nb As Nb As Nb As Nb As Nb As Nb As Nb As Nb As Nb As Nb As Nb As Nb As Nb As Nb As Nb As Nb As Nb As Nb As Nb As Nb As Nb As Nb As Nb As Nb As Nb As Nb Cu Al Al Cu Al Cu Al Al Cu Cu Cu Al Al Cu Al Cu Al Al Cu Cu Cu Al Al Cu Al Cu Al Al Cu Cu Cu Al Al Cu Al Cu Al Al Cu Cu Cu Al Al Cu Al Cu Al Al Cu Cu Cu Al Al Cu Al Cu Al Al Cu Cu Cu Al Al Cu Al Cu Al Al Cu Cu Cu Al Al Cu Al Cu Al Al Cu Cu Cu Al Al Cu Al Cu Al Al Cu Cu Cu Al Al Cu Al Cu Al Al Cu Cu", "substrate_atoms": 72, "positions_from_the_learned_potential_A": [[-8.64, -5.19, 6.57], [-10.36, -6.91, 7.49], [-10.36, -5.19, 9.49], [-8.63, -6.91, 10.47], [-10.38, -6.92, 12.42], [-8.63, -5.21, 13.34], [-8.64, -3.5, 15.21], [-6.84, -5.12, 16.1], [-8.64, -1.73, 6.57], [-10.36, -3.46, 7.49], [-10.36, -1.73, 9.49], [-8.63, -3.46, 10.47], [-10.36, -3.44, 12.41], [-8.63, -1.71, 13.37], [-12.1, -10.34, 15.37], [-6.92, -1.81, 16.09], [-5.18, -5.19, 6.57], [-6.91, -6.91, 7.49], [-6.91, -5.19, 9.49], [-5.18, -6.91, 10.47], [-6.89, -6.94, 12.42], [-5.17, -5.2, 13.38], [-5.12, -3.43, 15.28], [-3.49, -5.16, 16.18], [-5.18, -1.73, 6.57], [-6.91, -3.46, 7.49], [-6.91, -1.73, 9.49], [-5.18, -3.46, 10.47], [-6.9, -3.46, 12.42], [-5.18, -1.7, 13.37], [-8.68, -10.34, 15.37], [-3.5, -1.76, 16.39], [-8.64, -8.64, 6.57], [-6.91, -0.01, 7.49], [-10.36, -8.64, 9.49], [-5.18, -0.01, 10.47], [-10.36, -10.35, 12.42], [-8.64, -8.64, 13.38], [-8.66, -6.91, 15.3], [-6.98, -8.64, 16.32], [-1.73, -5.19, 6.57], [-3.45, -6.91, 7.49], [-3.45, -5.19, 9.49], [-12.09, -6.91, 10.47], [-3.46, -6.92, 12.41], [-1.74, -5.16, 13.37], [-1.75, -3.38, 15.32], [-10.45, -5.19, 16.08], [-1.73, -1.73, 6.57], [-3.45, -3.46, 7.49], [-3.45, -1.73, 9.49], [-1.73, -3.46, 10.47], [-3.46, -3.43, 12.42], [-1.72, -1.7, 13.39], [-1.71, -0.01, 15.37], [-10.21, -1.8, 16.3], [-5.18, -8.64, 6.57], [-3.45, -0.01, 7.49], [-6.91, -8.64, 9.49], [-1.73, -0.01, 10.47], [-6.9, -10.35, 12.43], [-5.17, -8.65, 13.4], [-5.19, -6.98, 15.38], [-3.44, -8.61, 16.49], [-12.09, -8.64, 6.57], [-10.36, -0.01, 7.49], [-3.45, -8.64, 9.49], [-8.63, -0.01, 10.47], [-3.46, -10.36, 12.42], [-12.1, -8.65, 13.38], [-12.21, -6.91, 15.25], [-10.48, -8.53, 16.28], [-1.32, -2.82, 29.27], [-6.66, -6.11, 28.96], [-3.29, -4.17, 28.94], [-4.25, -6.74, 28.86], [-6.02, -8.74, 28.96], [-11.4, -5.2, 28.57], [-12.28, -7.57, 28.47], [-9.22, -6.2, 28.09], [-3.94, -9.11, 28.0], [-5.17, -4.74, 27.53], [-3.0, -5.65, 26.9], [-1.31, -3.45, 26.82], [-5.01, -7.16, 26.57], [-9.39, -4.36, 26.39], [-11.2, -6.2, 26.23], [-12.99, -8.07, 26.03], [-7.04, -5.32, 25.96], [-3.76, -3.78, 25.58], [-2.16, -1.6, 25.47], [-6.82, -7.62, 24.94], [-4.6, -8.46, 24.43], [-3.0, -6.28, 24.4], [-10.07, -4.78, 24.03], [-11.04, -7.19, 23.88], [-12.82, -9.05, 23.71], [-7.7, -5.72, 23.54], [-1.77, -2.95, 23.4], [-5.38, -6.63, 23.02], [-3.78, -4.46, 22.99], [-11.94, -5.3, 22.48], [-9.7, -6.15, 22.01], [-4.55, -9.09, 21.85], [-11.74, -7.6, 21.47], [-5.73, -4.83, 21.35], [-7.56, -6.62, 21.22], [-2.42, -3.41, 21.0], [-3.36, -5.72, 20.78], [-10.44, -4.16, 20.8], [-5.38, -7.21, 20.56], [-3.21, -8.07, 19.87], [-4.31, -3.82, 19.2], [-9.85, -6.78, 19.56], [-6.42, -5.35, 18.9], [-10.73, -2.43, 18.95], [-2.14, -3.93, 18.13], [-4.14, -6.28, 18.44], [-5.23, -8.58, 18.56], [-12.1, -6.71, 17.93], [-10.29, -4.73, 18.49], [-1.52, -0.49, 17.73], [-8.22, -8.0, 29.27], [-10.12, -0.93, 28.96], [-10.2, -9.35, 28.94], [-7.71, -1.56, 28.86], [-9.48, -3.56, 28.96], [-4.49, -0.01, 28.57], [-5.38, -2.39, 28.47], [-2.31, -1.02, 28.09], [-7.4, -3.93, 28.0], [-12.08, -9.92, 27.53], [-6.45, -0.47, 26.9], [-8.22, -8.63, 26.82], [-8.47, -1.98, 26.57], [-5.93, -9.55, 26.39], [-4.3, -1.02, 26.23], [-6.08, -2.89, 26.03], [-0.14, -0.14, 25.96], [-10.67, -8.96, 25.58], [-9.07, -6.78, 25.47], [-10.28, -2.44, 24.94], [-8.06, -3.28, 24.43], [-6.45, -1.1, 24.4], [-6.62, -9.96, 24.03], [-4.14, -2.01, 23.88], [-5.92, -3.86, 23.71], [-0.79, -0.54, 23.54], [-8.68, -8.13, 23.4], [-8.84, -1.45, 23.02], [-10.68, -9.64, 22.99], [-5.03, -0.14, 22.5], [-2.77, -0.98, 21.97], [-8.01, -3.9, 21.9], [-4.77, -2.45, 21.43], [-12.59, -9.98, 21.29], [-0.6, -1.44, 21.21], [-9.38, -8.57, 21.06], [-6.79, -0.59, 20.8], [-7.05, -9.43, 20.77], [-8.8, -2.1, 20.47], [-6.65, -3.03, 19.93], [-11.42, -8.79, 19.15], [-2.79, -1.64, 19.46], [-9.89, -0.05, 18.92], [-7.42, -7.73, 19.07], [-9.23, -9.34, 18.52], [-7.65, -0.87, 18.46], [-8.28, -3.34, 18.01], [-5.33, -1.65, 18.42], [-7.11, -10.15, 18.43], [-8.51, -6.2, 17.68]], "relaxed_positions_A": [[-8.64, -5.19, 6.57], [-10.36, -6.91, 7.49], [-10.36, -5.19, 9.49], [-8.63, -6.91, 10.47], [-10.37, -6.92, 12.42], [-8.63, -5.2, 13.35], [-8.64, -3.48, 15.25], [-6.86, -5.1, 16.17], [-8.64, -1.73, 6.57], [-10.36, -3.46, 7.49], [-10.36, -1.73, 9.49], [-8.63, -3.46, 10.47], [-10.36, -3.44, 12.41], [-8.63, -1.7, 13.37], [-12.07, -10.34, 15.39], [-6.9, -1.82, 16.17], [-5.18, -5.19, 6.57], [-6.91, -6.91, 7.49], [-6.91, -5.19, 9.49], [-5.18, -6.91, 10.47], [-6.9, -6.93, 12.42], [-5.17, -5.19, 13.39], [-5.11, -3.43, 15.33], [-3.47, -5.17, 16.26], [-5.18, -1.73, 6.57], [-6.91, -3.46, 7.49], [-6.91, -1.73, 9.49], [-5.18, -3.46, 10.47], [-6.9, -3.45, 12.42], [-5.18, -1.7, 13.4], [-8.66, -10.33, 15.42], [-3.46, -1.74, 16.42], [-8.64, -8.64, 6.57], [-6.91, -0.01, 7.49], [-10.36, -8.64, 9.49], [-5.18, -0.01, 10.47], [-10.36, -10.35, 12.42], [-8.64, -8.64, 13.4], [-8.64, -6.89, 15.34], [-6.98, -8.63, 16.38], [-1.73, -5.19, 6.57], [-3.45, -6.91, 7.49], [-3.45, -5.19, 9.49], [-12.09, -6.91, 10.47], [-3.46, -6.91, 12.42], [-1.74, -5.16, 13.36], [-1.74, -3.39, 15.35], [-10.43, -5.17, 16.16], [-1.73, -1.73, 6.57], [-3.45, -3.46, 7.49], [-3.45, -1.73, 9.49], [-1.73, -3.46, 10.47], [-3.46, -3.43, 12.42], [-1.72, -1.7, 13.41], [-1.71, -0.01, 15.41], [-10.23, -1.77, 16.32], [-5.18, -8.64, 6.57], [-3.45, -0.01, 7.49], [-6.91, -8.64, 9.49], [-1.73, -0.01, 10.47], [-6.9, -10.35, 12.43], [-5.17, -8.64, 13.43], [-5.2, -6.95, 15.42], [-3.44, -8.59, 16.45], [-12.09, -8.64, 6.57], [-10.36, -0.01, 7.49], [-3.45, -8.64, 9.49], [-8.63, -0.01, 10.47], [-3.46, -10.35, 12.42], [-12.1, -8.64, 13.39], [-12.17, -6.89, 15.29], [-10.45, -8.53, 16.32], [-1.33, -2.84, 29.43], [-6.67, -6.14, 29.11], [-3.3, -4.2, 29.1], [-4.26, -6.76, 29.02], [-6.04, -8.76, 29.11], [-11.41, -5.22, 28.73], [-12.3, -7.59, 28.62], [-9.23, -6.23, 28.25], [-3.95, -9.13, 28.16], [-5.18, -4.77, 27.69], [-3.01, -5.67, 27.06], [-1.32, -3.47, 26.98], [-5.03, -7.19, 26.73], [-9.4, -4.39, 26.55], [-11.21, -6.23, 26.38], [-13.0, -8.1, 26.19], [-7.05, -5.34, 26.11], [-3.77, -3.8, 25.73], [-2.17, -1.63, 25.63], [-6.83, -7.64, 25.1], [-4.61, -8.48, 24.58], [-3.01, -6.3, 24.56], [-10.08, -4.8, 24.18], [-11.06, -7.22, 24.04], [-12.84, -9.07, 23.87], [-7.71, -5.74, 23.7], [-1.78, -2.98, 23.56], [-5.39, -6.65, 23.18], [-3.79, -4.48, 23.15], [-11.94, -5.31, 22.63], [-9.7, -6.16, 22.14], [-4.56, -9.11, 22.01], [-11.72, -7.63, 21.64], [-5.76, -4.85, 21.46], [-7.56, -6.68, 21.34], [-2.42, -3.42, 21.14], [-3.38, -5.74, 20.96], [-10.46, -4.2, 20.91], [-5.38, -7.24, 20.68], [-3.18, -8.08, 20.04], [-4.33, -3.84, 19.41], [-9.84, -6.84, 19.67], [-6.37, -5.4, 18.98], [-10.73, -2.45, 18.96], [-2.2, -4.05, 18.33], [-4.04, -6.27, 18.58], [-5.17, -8.54, 18.62], [-12.06, -6.85, 18.03], [-10.29, -4.8, 18.6], [-1.48, -0.45, 17.82], [-8.23, -8.02, 29.43], [-10.13, -0.95, 29.11], [-10.21, -9.38, 29.1], [-7.72, -1.58, 29.02], [-9.49, -3.58, 29.11], [-4.5, -0.04, 28.73], [-5.39, -2.41, 28.62], [-2.32, -1.05, 28.25], [-7.41, -3.95, 28.16], [-12.09, -9.95, 27.69], [-6.46, -0.49, 27.06], [-8.23, -8.65, 26.98], [-8.48, -2.01, 26.73], [-5.95, -9.57, 26.55], [-4.31, -1.05, 26.38], [-6.1, -2.92, 26.19], [-0.15, -0.16, 26.11], [-10.68, -8.98, 25.73], [-9.08, -6.81, 25.63], [-10.29, -2.46, 25.1], [-8.07, -3.3, 24.58], [-6.46, -1.12, 24.56], [-6.63, -9.98, 24.18], [-4.15, -2.04, 24.04], [-5.93, -3.89, 23.87], [-0.81, -0.56, 23.7], [-8.69, -8.16, 23.56], [-8.85, -1.47, 23.18], [-10.7, -9.66, 23.15], [-5.04, -0.17, 22.63], [-2.77, -1.01, 22.11], [-8.03, -3.92, 22.04], [-4.78, -2.49, 21.58], [-12.62, -10.01, 21.42], [-0.6, -1.47, 21.31], [-9.37, -8.63, 21.2], [-6.82, -0.62, 20.94], [-7.04, -9.48, 20.84], [-8.83, -2.15, 20.57], [-6.65, -3.03, 20.02], [-11.36, -8.86, 19.38], [-2.76, -1.66, 19.55], [-9.85, -0.04, 19.01], [-7.41, -7.75, 19.15], [-9.22, -9.37, 18.56], [-7.61, -0.94, 18.58], [-8.32, -3.37, 18.08], [-5.29, -1.69, 18.46], [-7.08, -10.16, 18.5], [-8.49, -6.23, 17.77]], "largest_force_eV_per_A": 0.051}, "notes_on_the_results": {"warnings": ["Alone, the slab of NbAs has rearranged, moving an atom of Nb by 2.1 Å. Its bare levels are that slab's, and the work is measured against it.", "The new slab is one more start, and not a search of the face's reconstructions, and the second joined cell is one more placing. A lower joined cell would have a higher work, and could have another line-up and dipole. The comparison with measurements had each search's own bare slabs and joined cell, so it doesn't test a work that is found this way.", "The pairs of endings were ranked before this one was started again, and another could come first if it were too. The standard errors don't allow for that."]}, "run_times": ["structure search with the learned potential PET-MAD and D3 (172 atoms): 318 s on 16 vCPUs (AMD EPYC).", "r²SCAN+rVV10 relaxation of a slab in our DFT code, 7 runs (72 to 172 atoms): 108 to 536 s each on 16 vCPUs (AMD EPYC, Intel Xeon).", "r²SCAN+rVV10 single point of a slab in our DFT code, 7 runs (72 to 172 atoms): 146 to 606 s each on 16 vCPUs (AMD EPYC, Intel Xeon).", "r²SCAN+rVV10 single point of a slab in our DFT code, 2 runs (172 atoms): 190 to 212 s each on 32 vCPUs (AMD EPYC).", "r²SCAN+rVV10 single point of a slab in our DFT code, 3 runs (72 to 100 atoms): 78 to 96 s each on 16 vCPUs (AMD EPYC, Intel Xeon).", "r²SCAN+rVV10 relaxation of a slab in our DFT code (72 atoms): 269 s on 8 vCPUs (Intel Xeon).", "search of a film's placings with the learned potential PET-MAD and D3 (172 atoms): 172 s on 16 vCPUs (AMD EPYC).", "r²SCAN+rVV10 relaxation of a slab in our DFT code (172 atoms): 341 s on 16 vCPUs (AMD EPYC)."]}